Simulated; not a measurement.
{"formula": "Mn", "space_group": "C2/m", "property": "magnetocrystalline anisotropy and orbital moments", "method": {"name": "r²SCAN with spin–orbit coupling, in the projected form, by second variation, summed by tetrahedra, without the spins' canting", "program": "dft", "known_error": "On 20 ferromagnetic metals in our tests, given their measured structures and orders, it had the measured easy direction for 16 and the anisotropy constant within a factor of two for 10, but another order can reverse its sign. r²SCAN has no unique form for spins that can tilt. On 60 random magnets with small cells, in the DFT code but with smearing, older PAW data and coarser k-meshes, the spin–orbit part in its multicollinear form, which we trust less, differed from the projected form's by a median of 21%, and had the other sign for 6."}, "notes": ["The remaining notes are on the crystal's structure and ground state.", "r²SCAN can give a metal moments that are too large, or that the real one lacks, and can choose the wrong order.", "r²SCAN's large moments on Mn made several metals' volumes over 5% too large in our tests."], "values": {"anisotropy_constant_MJ_per_m3": 0.5, "anisotropy_energy_meV_per_magnetic_atom": 0.046, "easy_axis": "b", "hard_axis": "[1 0 0.30]", "direction_is_clear_of_the_k_point_error": true, "orbital_moments_μB": {"spins along b": {"Mn1": 0.006, "Mn2": 0.006}, "spins along [1 0 −3]": {"Mn1": 0.008, "Mn2": 0.006}}}, "structure": {"cell": {"a": 4.599, "b": 2.877, "c": 6.891, "beta": 104.79}, "sites": [["Mn", "2a", 0, 0, 0], ["Mn", "4i", 0.2631, 0, 0.6663]], "relaxed_in": "r²SCAN", "starting_structure": "a calculated one from the Alexandria database"}, "ground_state": {"method": "r²SCAN", "program": "dft", "energy_above_hull_meV_per_atom": 8, "magnetic_order": "antiferromagnetic"}, "notes_on_the_results": {"notes": ["In the calculated order, spins are opposed in all of the Mn2–Mn2 pairs at 2.68 Å and in all of the Mn1–Mn2 pairs at 2.70 Å. An element's sites are numbered as they come in the structure. The real crystal's pattern can be another.", "Spin–orbit coupling is added to the collinear state by second variation. In r²SCAN the spin moments within atomic spheres are Mn1 ±3.77, Mn2 ±3.79 μB.", "The easiest direction is b. Spins along [1 0 −3] cost 0.046 meV per magnetic atom more, and along [1 0 0.30], the hardest, 0.082. The barrier between the first two is K = 0.50 MJ/m³, to within about 0.02 from the k-points and how they are summed.", "In meV per magnetic atom, the energy along [1 0 −3] less that along b is made of +0.0163 from spin–orbit coupling in second variation with smearing, −0.0004 from removing the smearing and +0.0302 from the dipolar fields between the atoms (without a sample's shape). Half the change in each element's spin–orbit energy is Mn +0.0166. That would add up to the first part if second order were exact.", "Orbital moments are means over a site's atoms, projected on orthogonalised (Löwdin) atomic orbitals, in second variation, and positive where parallel to the atom's spin.", "The dipolar part is summed over the spin density of the run without spin–orbit coupling. It leaves out each atom's field on itself, taking an atom to be all the points that lie nearest to it. With touching spheres as the atoms, it would be +0.0296 meV per magnetic atom, in place of +0.0302.", "In its projected form, r²SCAN sees the spin density only along the direction that is being tested, so a tilt of the spins away from that direction has no exchange field. Symmetry lets the spins cant when they lie along some of these directions. The projected form leaves out the energy of that canting, which can exceed the whole anisotropy, and reverse its sign.", "The finest k-mesh has 3,456 points. The directions' energies are summed on it by tetrahedra, which have no smearing but converge more slowly with the k-mesh. The density, the spin and orbital moments and the elements' shares have a Gaussian smearing of 0.1 eV. The PAW data and the cutoff, of 528 eV, are the defaults of the DFT code.", "The anisotropy is for 0 K, and includes the dipolar energy. We haven't tested the orbital moments against measurements. The anisotropy belongs to the distorted crystal, and can be quite different in space group R-3m, with which the relaxation began.", "The remaining notes are on the crystal's structure and ground state.", "The crystal's relaxation began in space group R-3m with 3 atoms in the primitive cell, and didn't keep that symmetry.", "Another structure of this formula, in space group Im-3m, lies 8 meV per atom below the crystal."]}, "run_times": {"this_property": ["r²SCAN single point (6 atoms, 432 k-points, spin-polarised): 21 s on 4 vCPUs (Intel Xeon).", "NumPy and SciPy, dipolar sum over the spin density: 3 s on 4 vCPUs (Intel Xeon).", "r²SCAN single point with force-theorem magnetic anisotropy, continued from the converged state (6 atoms, 432 k-points, 3,456-point k-mesh for the non-self-consistent bands, spin-polarised): 5.1 min on 4 vCPUs (Intel Xeon).", "Together these used 22 vCPU-minutes."]}}